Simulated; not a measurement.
{"formula": "CaFeGe2O6", "space_group": "C2/c", "property": "surface energy and band edges", "of": {"face": "(1 1 0)", "termination": "O (out of GeO2), with GeO (out of GeO2) at 1.59 Å and O at 2.01 Å beneath it as cut"}, "method": {"name": "r²SCAN+U (U = 2.5 eV on Fe) on a slab", "program": "dft"}, "notes": ["The cut isn't flat, but goes round some atoms.", "The cut breaks 16.5 Ca–O (2.35 to 2.75 Å) and 5.5 Fe–O (2.10 Å) bonds per nm², for the two new faces together.", "In the slab, the orbitals that have a U started from the crystal's own filling. The free atoms were slightly shaken. The outer ions' other fillings weren't searched, and one may lie lower.", "The slab is bare and stoichiometric. A learned potential (PET-OMat) chose its cut and starting positions, from which r²SCAN+U relaxed it.", "The remaining notes are on the crystal's structure and ground state.", "In our tests on oxides, the gap in r²SCAN with a U missed measured ones by 0.5 eV on average, and was about as often too wide as too narrow.", "r²SCAN+U can choose the wrong magnetic order, or give one to a crystal that really has none."], "caution": "Some of these results are doubtful; see the notes after them.", "structure": {"cell": {"a": 10.187, "b": 9.056, "c": 5.434, "beta": 103.83}, "sites": [["Ca", "4e", 0, 0.1948, 0.25], ["Fe", "4e", 0, 0.588, 0.25], ["Ge", "8f", 0.2139, 0.0985, 0.7714], ["O", "8f", 0.1117, 0.4053, 0.142], ["O", "8f", 0.1323, 0.258, 0.652], ["O", "8f", 0.1427, 0.0332, 0.0233]], "relaxed_in": "r²SCAN+U (U = 2.5 eV on Fe)", "starting_structure": "a calculated one from the Materials Project", "slab": {"atoms": 80, "thickness_A": 13.4, "surface_cell": {"a": 5.43, "b": 13.63, "gamma": 79.7}}}, "values": {"surface_energy_J_per_m2": null, "ionisation_energy_eV": null, "electron_affinity_eV": null}, "ground_state": {"method": "r²SCAN+U", "program": "dft", "energy_above_hull_meV_per_atom": 6, "magnetic_order": "antiferromagnetic"}, "notes_on_the_results": {"notes": ["Those differ slightly, which adds to the error of any difference between the runs, and can by itself fail a check.", "The slab, or the cell that it's set against, may not have kept the crystal's state of spins and orbitals. So its figures are unreliable, and none is given as a value."], "on_the_method": {"known_error": "None applies, since it gives no value."}}, "run_times": {"this_property": ["The learned potential PET-OMat, first guess at the structure, which DFT may not use (40 atoms): 12 s on 4 vCPUs (AMD EPYC).", "The learned potential PET-OMat, screening and relaxations of candidate slabs, 4 runs: from 2.1 min (at most 96 atoms, 1 face) to 26 min (at most 200 atoms, 11 faces) on 16 vCPUs (AMD EPYC), summing to 38 min.", "r²SCAN+U relaxation in a fixed cell, 7 runs (spin-polarised): from 1.8 min (40 atoms, 24 k-points, 7 steps) to 6.8 min (120 atoms, 6 k-points, cell with vacuum, 6 steps) on 16 vCPUs (AMD EPYC), summing to 29 min.", "r²SCAN+U single point, 9 runs (spin-polarised): from 16 s (40 atoms, 32 k-points) to 3.4 min (120 atoms, 8 k-points, cell with vacuum) on 16 vCPUs (AMD EPYC), summing to 11 min.", "r²SCAN+U relaxation in a fixed cell, with its SCF unconverged (80 atoms, 6 k-points, spin-polarised, cell with vacuum): 24 min on 16 vCPUs (AMD EPYC).", "r²SCAN+U relaxation in a fixed cell (80 atoms, 6 k-points, spin-polarised, cell with vacuum, 11 steps): 1.9 h on 32 vCPUs (AMD EPYC).", "r²SCAN+U single point with band energies, 2 runs (spin-polarised): 14 s (40 atoms, 16 k-points, bands at 1 k-point) and 6.7 min (120 atoms, 8 k-points, bands at 22 k-points, cell with vacuum) on 16 vCPUs (AMD EPYC).", "HSE06 single point with band energies, 2 runs (40 atoms, 16 k-points, bands at 1 k-point, spin-polarised): 45 to 61 s each on 32 vCPUs (AMD EPYC).", "PBEsol+U single point, 2 runs (40 atoms, 6 k-points, spin-polarised): 15 to 16 s each on 4 vCPUs (AMD EPYC).", "PBEsol+U search for the lowest filling of the orbitals (40 atoms, 6 k-points, spin-polarised, light settings): 2.0 min on 4 vCPUs (AMD EPYC).", "HSE06 single point (80 atoms, 6 k-points, spin-polarised, cell with vacuum): 3.9 h on 32 vCPUs (AMD EPYC).", "Together these used 215 vCPU-hours.", "These runs were for 4 cuts of its faces together."]}}